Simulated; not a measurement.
{"material": "amorphous Y₀.₅Zr₀.₅O₁.₂₇N₀.₃₂ on GaN", "family": "amorphous insulators on GaN and silicon carbide", "design": {"channel": "GaN", "host": "Zr", "guest": "Y", "share": 0.5, "nitrogen": 0.2}, "what": "one periodic stack of amorphous Y₀.₅Zr₀.₅O₁.₂₇N₀.₃₂ and GaN(0001), with two interfaces", "formula": "Ga120Y21Zr21H18N135O60", "method": "Quenched from the melt with the learned potential PET-MAD, and partly relaxed in r²SCAN with the channel's inner planes held. The barriers use this stack's line-up, HSE06 edges for the channel, and dielectric-dependent PBE0 edges for the vibrating glass. The channel is two mirrored halves, whose backs are capped with hydrogen and face each other across a gap.", "check_against_measurements": {"summary": "Barriers for holes were compared with 18 photoemission values from three groups, mostly of simple oxides on GaN. A change of insulator within one group's values was 0.63 eV off, against 1.03 eV for predicting no change, but among the metal oxides alone it was hardly better than predicting no change. Barriers for electrons failed the same check (1.6 eV off, no better than no change), and oxynitrides, the interface's own dipole and the other properties are unchecked.", "properties": {"barrier for holes": {"bar": "missed, with an error in a change of 0.63 eV, where 0.5 was allowed and predicting no change gives 1.03", "least_change_taken_as_resolved": "0.65 eV"}}, "failed": {"barrier for electrons": "an error in a change of 1.63 eV, against a bar of 0.50 and 1.60 for predicting no change"}}, "known_limit": "Against 12 measured cases on GaN and SiC, ten of this method's conduction edges were within about 0.8 eV, as often high as low. MgO's was about 3 eV too low, and that of an oxide of Al and Ti 1.5 eV too high. So a change in the barrier for electrons between insulators was no better than predicting none.", "caveats": ["By our own rule, a cell is partly crystallised if its cations' strongest Bragg peak is over half a perfect crystal's. Glassy ones have 0.15 to 0.4 of it, and some lie between.", "The hybrid's gaps of these glasses can miss those of real films by about 2 eV either way. Silica's is 9.9 eV against a measured 8.9 (Afanas'ev and Stesmans, 2000), and MgO's barriers on GaN are 2.3 eV for holes and 0.1 for electrons, against a measured 1.2 and 2.8 (Supardan and colleagues, 2019)."], "against_photoemission": "This very pair wasn't compared. In the check's ZrO₂ on GaN, the insulator's conduction edge over the channel's valence edge is 0.32 eV below one group's measured value, and the barrier for holes is 0.75 eV above one group's measured value. Nitrogen moves the valence edge, and this design may miss by another amount.", "quench_ps": 13.8, "partly_crystallised": false, "strongest_bragg_peak_of_the_cations": 0.383, "barriers_ev": {"electrons": 1.514, "holes": -0.166}, "r2scan_gap_at_one_k_point_ev": 1.312, "largest_force_left_ev_angstrom": 0.136, "structure_from_learned_potential": {"lattice_angstrom": [[9.567, 5.524, 0.0], [-9.567, 5.524, 0.0], [0.0, 0.0, 47.801]], "sites_fractional": [["Ga", 0.007, 0.5117, 0.5851], ["Ga", 0.1768, 0.846, 0.5898], ["Ga", 0.0078, 0.0041, 0.5882], ["Ga", 0.1671, 0.338, 0.5874], ["Ga", 0.3346, 0.6715, 0.5903], ["Ga", 0.3373, 0.1745, 0.586], ["Ga", 0.5044, 0.5071, 0.5881], ["Ga", 0.668, 0.8363, 0.5791], ["Ga", 0.5059, 0.0076, 0.5874], ["Ga", 0.6727, 0.341, 0.5799], ["Ga", 0.8328, 0.6656, 0.5885], ["Ga", 0.8388, 0.1716, 0.5887], ["N", 0.1756, 0.6789, 0.5738], ["N", 0.3407, 0.0087, 0.5735], ["N", 0.1682, 0.1724, 0.5733], ["N", 0.3365, 0.5057, 0.5745], ["N", 0.501, 0.8373, 0.5735], ["N", 0.5056, 0.3424, 0.5734], ["N", 0.669, 0.6698, 0.5729], ["N", 0.8381, 0.004, 0.5743], ["N", 0.6728, 0.1721, 0.5739], ["N", 0.8378, 0.5055, 0.5716], ["N", 0.0029, 0.8346, 0.575], ["N", 0.001, 0.3383, 0.5735], ["Ga", 0.1689, 0.6695, 0.5332], ["Ga", 0.3332, 0.0001, 0.5329], ["Ga", 0.1664, 0.1676, 0.5327], ["Ga", 0.3334, 0.5012, 0.5335], ["Ga", 0.4972, 0.8327, 0.5322], ["Ga", 0.499, 0.3343, 0.5319], ["Ga", 0.667, 0.6649, 0.5319], ["Ga", 0.8364, 0.0024, 0.5322], ["Ga", 0.6674, 0.1656, 0.5322], ["Ga", 0.8356, 0.5022, 0.5312], ["Ga", 0.0011, 0.8333, 0.5338], ["Ga", 0.0005, 0.3341, 0.5329], ["N", 0.0, 0.5, 0.5192], ["N", 0.1667, 0.8333, 0.5192], ["N", 0.0, 0.0, 0.5192], ["N", 0.1667, 0.3333, 0.5192], ["N", 0.3333, 0.6667, 0.5192], ["N", 0.3333, 0.1667, 0.5192], ["N", 0.5, 0.5, 0.5192], ["N", 0.6667, 0.8333, 0.5192], ["N", 0.5, 0.0, 0.5192], ["N", 0.6667, 0.3333, 0.5192], ["N", 0.8333, 0.6667, 0.5192], ["N", 0.8333, 0.1667, 0.5192], ["Ga", 0.0, 0.5, 0.4783], ["Ga", 0.1667, 0.8333, 0.4783], ["Ga", 0.0, 0.0, 0.4783], ["Ga", 0.1667, 0.3333, 0.4783], ["Ga", 0.3333, 0.6667, 0.4783], ["Ga", 0.3333, 0.1667, 0.4783], ["Ga", 0.5, 0.5, 0.4783], ["Ga", 0.6667, 0.8333, 0.4783], ["Ga", 0.5, 0.0, 0.4783], ["Ga", 0.6667, 0.3333, 0.4783], ["Ga", 0.8333, 0.6667, 0.4783], ["Ga", 0.8333, 0.1667, 0.4783], ["N", 0.1667, 0.6667, 0.4649], ["N", 0.3333, 1.0, 0.4649], ["N", 0.1667, 0.1667, 0.4649], ["N", 0.3333, 0.5, 0.4649], ["N", 0.5, 0.8333, 0.4649], ["N", 0.5, 0.3333, 0.4649], ["N", 0.6667, 0.6667, 0.4649], ["N", 0.8333, 1.0, 0.4649], ["N", 0.6667, 0.1667, 0.4649], ["N", 0.8333, 0.5, 0.4649], ["N", 0.0, 0.8333, 0.4649], ["N", 1.0, 0.3333, 0.4649], ["Ga", 0.1667, 0.6667, 0.424], ["Ga", 0.3333, 1.0, 0.424], ["Ga", 0.1667, 0.1667, 0.424], ["Ga", 0.3333, 0.5, 0.424], ["Ga", 0.5, 0.8333, 0.424], ["Ga", 0.5, 0.3333, 0.424], ["Ga", 0.6667, 0.6667, 0.424], ["Ga", 0.8333, 1.0, 0.424], ["Ga", 0.6667, 0.1667, 0.424], ["Ga", 0.8333, 0.5, 0.424], ["Ga", 0.0, 0.8333, 0.424], ["Ga", 1.0, 0.3333, 0.424], ["N", 0.0, 0.5, 0.4106], ["N", 0.1667, 0.8333, 0.4106], ["N", 0.0, 0.0, 0.4106], ["N", 0.1667, 0.3333, 0.4106], ["N", 0.3333, 0.6667, 0.4106], ["N", 0.3333, 0.1667, 0.4106], ["N", 0.5, 0.5, 0.4106], ["N", 0.6667, 0.8333, 0.4106], ["N", 0.5, 0.0, 0.4106], ["N", 0.6667, 0.3333, 0.4106], ["N", 0.8333, 0.6667, 0.4106], ["N", 0.8333, 0.1667, 0.4106], ["Ga", 0.0, 0.5, 0.3696], ["Ga", 0.1667, 0.8333, 0.3696], ["Ga", 0.0, 0.0, 0.3696], ["Ga", 0.1667, 0.3333, 0.3696], ["Ga", 0.3333, 0.6667, 0.3696], ["Ga", 0.3333, 0.1667, 0.3696], ["Ga", 0.5, 0.5, 0.3696], ["Ga", 0.6667, 0.8333, 0.3696], ["Ga", 0.5, 0.0, 0.3696], ["Ga", 0.6667, 0.3333, 0.3696], ["Ga", 0.8333, 0.6667, 0.3696], ["Ga", 0.8333, 0.1667, 0.3696], ["N", 0.1667, 0.6667, 0.3562], ["N", 0.3333, 1.0, 0.3562], ["N", 0.1667, 0.1667, 0.3562], ["N", 0.3333, 0.5, 0.3562], ["N", 0.5, 0.8333, 0.3562], ["N", 0.5, 0.3333, 0.3562], ["N", 0.6667, 0.6667, 0.3562], ["N", 0.8333, 1.0, 0.3562], ["N", 0.6667, 0.1667, 0.3562], ["N", 0.8333, 0.5, 0.3562], ["N", 0.0, 0.8333, 0.3562], ["N", 1.0, 0.3333, 0.3562], ["H", 0.3333, 1.0, 0.3349], ["H", 0.1667, 0.1667, 0.3349], ["H", 0.3333, 0.5, 0.3349], ["H", 0.5, 0.8333, 0.3349], ["H", 0.6667, 0.6667, 0.3349], ["H", 0.6667, 0.1667, 0.3349], ["H", 0.8333, 0.5, 0.3349], ["H", 0.0, 0.8333, 0.3349], ["H", 1.0, 0.3333, 0.3349], ["Ga", 0.9928, 0.4961, 0.9981], ["Ga", 0.1613, 0.8305, 0.0002], ["Ga", 0.9738, 0.9774, 0.0004], ["Ga", 0.1603, 0.3302, 0.0035], ["Ga", 0.3338, 0.6608, 0.0083], ["Ga", 0.3257, 0.1606, 0.9979], ["Ga", 0.4984, 0.4944, 0.0017], ["Ga", 0.6807, 0.8254, 0.0001], ["Ga", 0.5013, 0.9945, 0.9998], ["Ga", 0.6611, 0.3315, 0.9963], ["Ga", 0.8297, 0.6803, 0.9994], ["Ga", 0.8281, 0.162, 0.9992], ["N", 0.1647, 0.6615, 0.0123], ["N", 0.3327, 0.9953, 0.0123], ["N", 0.1533, 0.1553, 0.012], ["N", 0.3312, 0.4937, 0.0158], ["N", 0.5056, 0.8276, 0.0123], ["N", 0.4936, 0.3247, 0.0132], ["N", 0.6581, 0.6556, 0.0163], ["N", 0.8264, 0.0014, 0.0154], ["N", 0.6642, 0.166, 0.0124], ["N", 0.8298, 0.505, 0.0107], ["N", 0.0007, 0.8309, 0.0156], ["N", 0.9919, 0.3316, 0.0134], ["Ga", 0.1638, 0.6659, 0.0547], ["Ga", 0.3334, 0.0001, 0.0536], ["Ga", 0.165, 0.1636, 0.0537], ["Ga", 0.3341, 0.4979, 0.0563], ["Ga", 0.5037, 0.8353, 0.0548], ["Ga", 0.4998, 0.3317, 0.0538], ["Ga", 0.6661, 0.6654, 0.0556], ["Ga", 0.8333, 0.0011, 0.0552], ["Ga", 0.6672, 0.1678, 0.0535], ["Ga", 0.8318, 0.5009, 0.0527], ["Ga", 0.9997, 0.833, 0.0553], ["Ga", 0.9977, 0.3329, 0.0543], ["N", 0.0, 0.5, 0.0677], ["N", 0.1667, 0.8333, 0.0677], ["N", 0.0, 0.0, 0.0677], ["N", 0.1667, 0.3333, 0.0677], ["N", 0.3333, 0.6667, 0.0677], ["N", 0.3333, 0.1667, 0.0677], ["N", 0.5, 0.5, 0.0677], ["N", 0.6667, 0.8333, 0.0677], ["N", 0.5, 0.0, 0.0677], ["N", 0.6667, 0.3333, 0.0677], ["N", 0.8333, 0.6667, 0.0677], ["N", 0.8333, 0.1667, 0.0677], ["Ga", 0.0, 0.5, 0.1087], ["Ga", 0.1667, 0.8333, 0.1087], ["Ga", 0.0, 0.0, 0.1087], ["Ga", 0.1667, 0.3333, 0.1087], ["Ga", 0.3333, 0.6667, 0.1087], ["Ga", 0.3333, 0.1667, 0.1087], ["Ga", 0.5, 0.5, 0.1087], ["Ga", 0.6667, 0.8333, 0.1087], ["Ga", 0.5, 0.0, 0.1087], ["Ga", 0.6667, 0.3333, 0.1087], ["Ga", 0.8333, 0.6667, 0.1087], ["Ga", 0.8333, 0.1667, 0.1087], ["N", 0.1667, 0.6667, 0.1221], ["N", 0.3333, 1.0, 0.1221], ["N", 0.1667, 0.1667, 0.1221], ["N", 0.3333, 0.5, 0.1221], ["N", 0.5, 0.8333, 0.1221], ["N", 0.5, 0.3333, 0.1221], ["N", 0.6667, 0.6667, 0.1221], ["N", 0.8333, 1.0, 0.1221], ["N", 0.6667, 0.1667, 0.1221], ["N", 0.8333, 0.5, 0.1221], ["N", 0.0, 0.8333, 0.1221], ["N", 1.0, 0.3333, 0.1221], ["Ga", 0.1667, 0.6667, 0.163], ["Ga", 0.3333, 1.0, 0.163], ["Ga", 0.1667, 0.1667, 0.163], ["Ga", 0.3333, 0.5, 0.163], ["Ga", 0.5, 0.8333, 0.163], ["Ga", 0.5, 0.3333, 0.163], ["Ga", 0.6667, 0.6667, 0.163], ["Ga", 0.8333, 1.0, 0.163], ["Ga", 0.6667, 0.1667, 0.163], ["Ga", 0.8333, 0.5, 0.163], ["Ga", 0.0, 0.8333, 0.163], ["Ga", 1.0, 0.3333, 0.163], ["N", 0.0, 0.5, 0.1764], ["N", 0.1667, 0.8333, 0.1764], ["N", 0.0, 0.0, 0.1764], ["N", 0.1667, 0.3333, 0.1764], ["N", 0.3333, 0.6667, 0.1764], ["N", 0.3333, 0.1667, 0.1764], ["N", 0.5, 0.5, 0.1764], ["N", 0.6667, 0.8333, 0.1764], ["N", 0.5, 0.0, 0.1764], ["N", 0.6667, 0.3333, 0.1764], ["N", 0.8333, 0.6667, 0.1764], ["N", 0.8333, 0.1667, 0.1764], ["Ga", 0.0, 0.5, 0.2173], ["Ga", 0.1667, 0.8333, 0.2173], ["Ga", 0.0, 0.0, 0.2173], ["Ga", 0.1667, 0.3333, 0.2173], ["Ga", 0.3333, 0.6667, 0.2173], ["Ga", 0.3333, 0.1667, 0.2173], ["Ga", 0.5, 0.5, 0.2173], ["Ga", 0.6667, 0.8333, 0.2173], ["Ga", 0.5, 0.0, 0.2173], ["Ga", 0.6667, 0.3333, 0.2173], ["Ga", 0.8333, 0.6667, 0.2173], ["Ga", 0.8333, 0.1667, 0.2173], ["N", 0.1667, 0.6667, 0.2307], ["N", 0.3333, 1.0, 0.2307], ["N", 0.1667, 0.1667, 0.2307], ["N", 0.3333, 0.5, 0.2307], ["N", 0.5, 0.8333, 0.2307], ["N", 0.5, 0.3333, 0.2307], ["N", 0.6667, 0.6667, 0.2307], ["N", 0.8333, 1.0, 0.2307], ["N", 0.6667, 0.1667, 0.2307], ["N", 0.8333, 0.5, 0.2307], ["N", 0.0, 0.8333, 0.2307], ["N", 1.0, 0.3333, 0.2307], ["H", 0.3333, 1.0, 0.2521], ["H", 0.1667, 0.1667, 0.2521], ["H", 0.3333, 0.5, 0.2521], ["H", 0.5, 0.8333, 0.2521], ["H", 0.6667, 0.6667, 0.2521], ["H", 0.6667, 0.1667, 0.2521], ["H", 0.8333, 0.5, 0.2521], ["H", 0.0, 0.8333, 0.2521], ["H", 1.0, 0.3333, 0.2521], ["O", 0.5075, 0.6339, 0.6769], ["Zr", 0.3426, 0.5216, 0.7602], ["O", 0.9172, 0.2106, 0.6829], ["O", 0.3976, 0.8422, 0.6909], ["O", 0.6393, 0.4636, 0.8309], ["N", 0.4155, 0.4344, 0.9075], ["O", 0.316, 0.3342, 0.6739], ["Y", 0.1002, 0.9702, 0.9364], ["N", 0.8361, 0.7922, 0.6726], ["Zr", 0.3711, 0.8656, 0.6473], ["N", 0.3409, 0.685, 0.6303], ["N", 0.3124, 0.1632, 0.9584], ["Y", 0.1132, 0.2903, 0.8296], ["O", 0.9037, 0.2753, 0.8423], ["N", 0.8532, 0.7509, 0.847], ["N", 0.793, 0.6194, 0.6257], ["O", 0.2693, 0.939, 0.9183], ["Y", 0.4722, 0.1246, 0.9374], ["O", 0.1569, 0.3812, 0.7816], ["Zr", 0.3662, 0.942, 0.88], ["Zr", 0.6737, 0.6072, 0.6577], ["O", 0.7549, 0.2835, 0.7207], ["O", 0.2979, 0.8735, 0.7608], ["Y", 0.8911, 0.9267, 0.8183], ["O", 0.5628, 0.7538, 0.9183], ["Y", 0.1157, 0.151, 0.7643], ["Zr", 0.0186, 0.3005, 0.9388], ["O", 0.3411, 0.2007, 0.6234], ["Zr", 0.8185, 0.4346, 0.9302], ["O", 0.9514, 0.1382, 0.7977], ["N", 0.3564, 0.6583, 0.796], ["Y", 0.0118, 0.4453, 0.8764], ["O", 0.8893, 0.7009, 0.7322], ["O", 0.6601, 0.7687, 0.7362], ["O", 0.6158, 0.0355, 0.7456], ["O", 0.5839, 0.1289, 0.7964], ["O", 0.696, 0.9609, 0.6902], ["O", 0.1246, 0.9856, 0.7379], ["O", 0.001, 0.6101, 0.9084], ["O", 0.4134, 0.1519, 0.8717], ["Zr", 0.3323, 0.502, 0.6482], ["Zr", 0.9878, 0.8704, 0.7038], ["Y", 0.452, 0.3175, 0.7039], ["O", 0.1576, 0.894, 0.8681], ["O", 0.5035, 0.5253, 0.6267], ["O", 0.832, 0.3059, 0.7793], ["Zr", 0.6291, 0.2326, 0.7584], ["N", 0.0293, 0.5488, 0.738], ["Y", 0.6656, 0.6458, 0.9308], ["O", 0.5521, 0.0385, 0.9037], ["O", 0.3249, 0.7478, 0.8947], ["O", 0.8403, 0.7296, 0.7891], ["O", 0.8521, 0.1669, 0.6266], ["O", 0.4972, 0.5086, 0.9633], ["Y", 0.9811, 0.3712, 0.6489], ["Zr", 0.8404, 0.5976, 0.8236], ["O", 0.0544, 0.0865, 0.8467], ["O", 0.5243, 0.0046, 0.6254], ["Zr", 0.9658, 0.7462, 0.8798], ["Y", 0.8714, 0.0147, 0.6561], ["O", 0.0674, 0.0669, 0.6814], ["Y", 0.2386, 0.0777, 0.8379], ["O", 0.9914, 0.4829, 0.9587], ["Zr", 0.2183, 0.0698, 0.6505], ["O", 0.5108, 0.9773, 0.9612], ["N", 0.8167, 0.8201, 0.9724], ["O", 0.36, 0.6485, 0.7283], ["N", 0.2178, 0.5137, 0.8527], ["Y", 0.656, 0.9689, 0.9312], ["O", 0.3668, 0.1137, 0.682], ["Zr", 0.3711, 0.5837, 0.8889], ["O", 0.6884, 0.9485, 0.8114], ["Zr", 0.2306, 0.6708, 0.8255], ["O", 0.3544, 0.875, 0.8364], ["N", 0.0471, 0.6233, 0.8008], ["O", 0.1613, 0.3641, 0.6258], ["Zr", 0.7882, 0.1189, 0.7176], ["N", 0.2035, 0.8831, 0.63], ["O", 0.7021, 0.4477, 0.7512], ["Y", 0.9965, 0.6996, 0.6482], ["O", 0.6653, 0.4759, 0.6902], ["O", 0.5165, 0.5967, 0.8626], ["O", 0.9625, 0.1441, 0.7349], ["O", 0.1667, 0.4753, 0.9138], ["O", 0.1025, 0.1836, 0.9284], ["Zr", 0.7028, 0.6369, 0.7574], ["O", 0.7118, 0.4978, 0.904], ["Y", 0.5308, 0.3912, 0.8732], ["Zr", 0.7826, 0.1565, 0.8104], ["O", 0.1082, 0.9885, 0.7969], ["O", 0.4526, 0.1844, 0.739], ["O", 0.8455, 0.144, 0.9603], ["O", 0.0264, 0.0158, 0.6266], ["O", 0.9078, 0.8141, 0.9138], ["Y", 0.1838, 0.6956, 0.9323], ["N", 0.5114, 0.5255, 0.7744], ["O", 0.1753, 0.4742, 0.6781], ["O", 0.8701, 0.3035, 0.9112], ["O", 0.1199, 0.8091, 0.9629], ["N", 0.6627, 0.3257, 0.957], ["Y", 0.3256, 0.9767, 0.719], ["O", 0.9539, 0.5245, 0.6797], ["O", 0.3241, 0.3097, 0.8307], ["N", 0.1268, 0.8201, 0.6902], ["O", 0.9546, 0.5784, 0.8551], ["O", 0.0023, 0.5351, 0.6226], ["Y", 0.4829, 0.9004, 0.7848], ["Zr", 0.8427, 0.4988, 0.7154], ["Y", 0.468, 0.5307, 0.8204], ["O", 0.185, 0.3881, 0.9664], ["Y", 0.0782, 0.8061, 0.7692], ["O", 0.2767, 0.3298, 0.7355], ["Zr", 0.0248, 0.4673, 0.7747], ["Y", 0.1771, 0.641, 0.7026], ["Zr", 0.5403, 0.774, 0.7053], ["Zr", 0.3194, 0.3428, 0.9428], ["Y", 0.1302, 0.2748, 0.6995]]}, "structure_after_r2scan": {"lattice_angstrom": [[9.567, 5.524, 0.0], [-9.567, 5.524, 0.0], [0.0, 0.0, 47.801]], "sites_fractional": [["Ga", 0.0058, 0.5091, 0.5851], ["Ga", 0.1747, 0.8435, 0.5899], ["Ga", 0.006, 0.002, 0.5879], ["Ga", 0.1654, 0.3359, 0.5872], ["Ga", 0.3327, 0.6697, 0.5907], ["Ga", 0.3356, 0.1722, 0.5862], ["Ga", 0.5012, 0.5047, 0.5881], ["Ga", 0.6664, 0.8352, 0.5793], ["Ga", 0.5036, 0.0065, 0.5878], ["Ga", 0.6729, 0.3438, 0.5822], ["Ga", 0.8293, 0.6611, 0.5884], ["Ga", 0.8369, 0.1696, 0.5883], ["N", 0.1742, 0.6771, 0.5738], ["N", 0.3388, 0.007, 0.5734], ["N", 0.167, 0.1707, 0.5732], ["N", 0.3344, 0.5042, 0.5743], ["N", 0.4997, 0.8366, 0.5737], ["N", 0.5042, 0.3408, 0.5735], ["N", 0.6665, 0.6682, 0.573], ["N", 0.8368, 0.0023, 0.5738], ["N", 0.6708, 0.1727, 0.5743], ["N", 0.838, 0.5041, 0.5711], ["N", 0.0002, 0.8319, 0.5749], ["N", 0.9998, 0.3363, 0.5733], ["Ga", 0.1687, 0.6693, 0.5334], ["Ga", 0.333, 1.0, 0.5331], ["Ga", 0.1665, 0.1676, 0.5328], ["Ga", 0.333, 0.5011, 0.5336], ["Ga", 0.4968, 0.8327, 0.5325], ["Ga", 0.4994, 0.3342, 0.5324], ["Ga", 0.6668, 0.6648, 0.5321], ["Ga", 0.8362, 0.0022, 0.5323], ["Ga", 0.6672, 0.1665, 0.5328], ["Ga", 0.8351, 0.5014, 0.5314], ["Ga", 0.0007, 0.8327, 0.5339], ["Ga", 0.0004, 0.334, 0.5329], ["N", 0.0, 0.5, 0.5192], ["N", 0.1667, 0.8333, 0.5192], ["N", 0.0, 0.0, 0.5192], ["N", 0.1667, 0.3333, 0.5192], ["N", 0.3333, 0.6667, 0.5192], ["N", 0.3333, 0.1667, 0.5192], ["N", 0.5, 0.5, 0.5192], ["N", 0.6667, 0.8333, 0.5192], ["N", 0.5, 0.0, 0.5192], ["N", 0.6667, 0.3333, 0.5192], ["N", 0.8333, 0.6667, 0.5192], ["N", 0.8333, 0.1667, 0.5192], ["Ga", 0.0, 0.5, 0.4783], ["Ga", 0.1667, 0.8333, 0.4783], ["Ga", 0.0, 0.0, 0.4783], ["Ga", 0.1667, 0.3333, 0.4783], ["Ga", 0.3333, 0.6667, 0.4783], ["Ga", 0.3333, 0.1667, 0.4783], ["Ga", 0.5, 0.5, 0.4783], ["Ga", 0.6667, 0.8333, 0.4783], ["Ga", 0.5, 0.0, 0.4783], ["Ga", 0.6667, 0.3333, 0.4783], ["Ga", 0.8333, 0.6667, 0.4783], ["Ga", 0.8333, 0.1667, 0.4783], ["N", 0.1667, 0.6667, 0.4649], ["N", 0.3333, 1.0, 0.4649], ["N", 0.1667, 0.1667, 0.4649], ["N", 0.3333, 0.5, 0.4649], ["N", 0.5, 0.8333, 0.4649], ["N", 0.5, 0.3333, 0.4649], ["N", 0.6667, 0.6667, 0.4649], ["N", 0.8333, 1.0, 0.4649], ["N", 0.6667, 0.1667, 0.4649], ["N", 0.8333, 0.5, 0.4649], ["N", 0.0, 0.8333, 0.4649], ["N", 1.0, 0.3333, 0.4649], ["Ga", 0.1667, 0.6667, 0.424], ["Ga", 0.3333, 1.0, 0.424], ["Ga", 0.1667, 0.1667, 0.424], ["Ga", 0.3333, 0.5, 0.424], ["Ga", 0.5, 0.8333, 0.424], ["Ga", 0.5, 0.3333, 0.424], ["Ga", 0.6667, 0.6667, 0.424], ["Ga", 0.8333, 1.0, 0.424], ["Ga", 0.6667, 0.1667, 0.424], ["Ga", 0.8333, 0.5, 0.424], ["Ga", 0.0, 0.8333, 0.424], ["Ga", 1.0, 0.3333, 0.424], ["N", 0.0, 0.5, 0.4106], ["N", 0.1667, 0.8333, 0.4106], ["N", 0.0, 0.0, 0.4106], ["N", 0.1667, 0.3333, 0.4106], ["N", 0.3333, 0.6667, 0.4106], ["N", 0.3333, 0.1667, 0.4106], ["N", 0.5, 0.5, 0.4106], ["N", 0.6667, 0.8333, 0.4106], ["N", 0.5, 0.0, 0.4106], ["N", 0.6667, 0.3333, 0.4106], ["N", 0.8333, 0.6667, 0.4106], ["N", 0.8333, 0.1667, 0.4106], ["Ga", 0.0, 0.5, 0.3696], ["Ga", 0.1667, 0.8333, 0.3696], ["Ga", 0.0, 0.0, 0.3696], ["Ga", 0.1667, 0.3333, 0.3696], ["Ga", 0.3333, 0.6667, 0.3696], ["Ga", 0.3333, 0.1667, 0.3696], ["Ga", 0.5, 0.5, 0.3696], ["Ga", 0.6667, 0.8333, 0.3696], ["Ga", 0.5, 0.0, 0.3696], ["Ga", 0.6667, 0.3333, 0.3696], ["Ga", 0.8333, 0.6667, 0.3696], ["Ga", 0.8333, 0.1667, 0.3696], ["N", 0.1667, 0.6667, 0.3562], ["N", 0.3333, 1.0, 0.3562], ["N", 0.1667, 0.1667, 0.3562], ["N", 0.3333, 0.5, 0.3562], ["N", 0.5, 0.8333, 0.3562], ["N", 0.5, 0.3333, 0.3562], ["N", 0.6667, 0.6667, 0.3562], ["N", 0.8333, 1.0, 0.3562], ["N", 0.6667, 0.1667, 0.3562], ["N", 0.8333, 0.5, 0.3562], ["N", 0.0, 0.8333, 0.3562], ["N", 1.0, 0.3333, 0.3562], ["H", 0.3333, 1.0, 0.3349], ["H", 0.1667, 0.1667, 0.3349], ["H", 0.3333, 0.5, 0.3349], ["H", 0.5, 0.8333, 0.3349], ["H", 0.6667, 0.6667, 0.3349], ["H", 0.6667, 0.1667, 0.3349], ["H", 0.8333, 0.5, 0.3349], ["H", 0.0, 0.8333, 0.3349], ["H", 1.0, 0.3333, 0.3349], ["Ga", 0.9926, 0.4952, 0.9977], ["Ga", 0.1636, 0.8295, 0.9994], ["Ga", 0.9783, 0.9784, 0.0007], ["Ga", 0.1616, 0.3314, 0.003], ["Ga", 0.3359, 0.6615, 0.0072], ["Ga", 0.325, 0.1595, 0.9975], ["Ga", 0.5011, 0.4958, 0.0005], ["Ga", 0.6852, 0.8269, 0.9994], ["Ga", 0.5032, 0.9955, 0.9991], ["Ga", 0.6584, 0.3264, 0.9962], ["Ga", 0.8353, 0.6813, 0.9999], ["Ga", 0.8292, 0.1622, 0.0004], ["N", 0.1657, 0.6605, 0.0122], ["N", 0.3341, 0.9951, 0.0121], ["N", 0.1546, 0.1569, 0.0122], ["N", 0.3338, 0.4946, 0.0152], ["N", 0.5081, 0.8284, 0.0118], ["N", 0.4932, 0.3253, 0.0128], ["N", 0.6609, 0.6568, 0.0156], ["N", 0.8289, 0.0001, 0.0155], ["N", 0.6647, 0.1648, 0.0131], ["N", 0.8293, 0.5029, 0.0106], ["N", 0.0053, 0.8317, 0.016], ["N", 0.9941, 0.3326, 0.0136], ["Ga", 0.1641, 0.6658, 0.0543], ["Ga", 0.3335, 0.0, 0.0533], ["Ga", 0.1651, 0.164, 0.0536], ["Ga", 0.3344, 0.4981, 0.0557], ["Ga", 0.5039, 0.8354, 0.0542], ["Ga", 0.4996, 0.3318, 0.0534], ["Ga", 0.666, 0.6654, 0.0552], ["Ga", 0.8333, 0.0006, 0.0552], ["Ga", 0.6667, 0.1674, 0.0536], ["Ga", 0.8316, 0.5004, 0.0526], ["Ga", 0.0004, 0.8332, 0.0554], ["Ga", 0.9983, 0.3333, 0.0543], ["N", 0.0, 0.5, 0.0677], ["N", 0.1667, 0.8333, 0.0677], ["N", 0.0, 0.0, 0.0677], ["N", 0.1667, 0.3333, 0.0677], ["N", 0.3333, 0.6667, 0.0677], ["N", 0.3333, 0.1667, 0.0677], ["N", 0.5, 0.5, 0.0677], ["N", 0.6667, 0.8333, 0.0677], ["N", 0.5, 0.0, 0.0677], ["N", 0.6667, 0.3333, 0.0677], ["N", 0.8333, 0.6667, 0.0677], ["N", 0.8333, 0.1667, 0.0677], ["Ga", 0.0, 0.5, 0.1087], ["Ga", 0.1667, 0.8333, 0.1087], ["Ga", 0.0, 0.0, 0.1087], ["Ga", 0.1667, 0.3333, 0.1087], ["Ga", 0.3333, 0.6667, 0.1087], ["Ga", 0.3333, 0.1667, 0.1087], ["Ga", 0.5, 0.5, 0.1087], ["Ga", 0.6667, 0.8333, 0.1087], ["Ga", 0.5, 0.0, 0.1087], ["Ga", 0.6667, 0.3333, 0.1087], ["Ga", 0.8333, 0.6667, 0.1087], ["Ga", 0.8333, 0.1667, 0.1087], ["N", 0.1667, 0.6667, 0.1221], ["N", 0.3333, 1.0, 0.1221], ["N", 0.1667, 0.1667, 0.1221], ["N", 0.3333, 0.5, 0.1221], ["N", 0.5, 0.8333, 0.1221], ["N", 0.5, 0.3333, 0.1221], ["N", 0.6667, 0.6667, 0.1221], ["N", 0.8333, 1.0, 0.1221], ["N", 0.6667, 0.1667, 0.1221], ["N", 0.8333, 0.5, 0.1221], ["N", 0.0, 0.8333, 0.1221], ["N", 1.0, 0.3333, 0.1221], ["Ga", 0.1667, 0.6667, 0.163], ["Ga", 0.3333, 1.0, 0.163], ["Ga", 0.1667, 0.1667, 0.163], ["Ga", 0.3333, 0.5, 0.163], ["Ga", 0.5, 0.8333, 0.163], ["Ga", 0.5, 0.3333, 0.163], ["Ga", 0.6667, 0.6667, 0.163], ["Ga", 0.8333, 1.0, 0.163], ["Ga", 0.6667, 0.1667, 0.163], ["Ga", 0.8333, 0.5, 0.163], ["Ga", 0.0, 0.8333, 0.163], ["Ga", 1.0, 0.3333, 0.163], ["N", 0.0, 0.5, 0.1764], ["N", 0.1667, 0.8333, 0.1764], ["N", 0.0, 0.0, 0.1764], ["N", 0.1667, 0.3333, 0.1764], ["N", 0.3333, 0.6667, 0.1764], ["N", 0.3333, 0.1667, 0.1764], ["N", 0.5, 0.5, 0.1764], ["N", 0.6667, 0.8333, 0.1764], ["N", 0.5, 0.0, 0.1764], ["N", 0.6667, 0.3333, 0.1764], ["N", 0.8333, 0.6667, 0.1764], ["N", 0.8333, 0.1667, 0.1764], ["Ga", 0.0, 0.5, 0.2173], ["Ga", 0.1667, 0.8333, 0.2173], ["Ga", 0.0, 0.0, 0.2173], ["Ga", 0.1667, 0.3333, 0.2173], ["Ga", 0.3333, 0.6667, 0.2173], ["Ga", 0.3333, 0.1667, 0.2173], ["Ga", 0.5, 0.5, 0.2173], ["Ga", 0.6667, 0.8333, 0.2173], ["Ga", 0.5, 0.0, 0.2173], ["Ga", 0.6667, 0.3333, 0.2173], ["Ga", 0.8333, 0.6667, 0.2173], ["Ga", 0.8333, 0.1667, 0.2173], ["N", 0.1667, 0.6667, 0.2307], ["N", 0.3333, 1.0, 0.2307], ["N", 0.1667, 0.1667, 0.2307], ["N", 0.3333, 0.5, 0.2307], ["N", 0.5, 0.8333, 0.2307], ["N", 0.5, 0.3333, 0.2307], ["N", 0.6667, 0.6667, 0.2307], ["N", 0.8333, 1.0, 0.2307], ["N", 0.6667, 0.1667, 0.2307], ["N", 0.8333, 0.5, 0.2307], ["N", 0.0, 0.8333, 0.2307], ["N", 1.0, 0.3333, 0.2307], ["H", 0.3333, 1.0, 0.2521], ["H", 0.1667, 0.1667, 0.2521], ["H", 0.3333, 0.5, 0.2521], ["H", 0.5, 0.8333, 0.2521], ["H", 0.6667, 0.6667, 0.2521], ["H", 0.6667, 0.1667, 0.2521], ["H", 0.8333, 0.5, 0.2521], ["H", 0.0, 0.8333, 0.2521], ["H", 1.0, 0.3333, 0.2521], ["O", 0.4983, 0.6196, 0.6771], ["Zr", 0.3198, 0.5024, 0.7592], ["O", 0.9052, 0.1963, 0.6824], ["O", 0.384, 0.8291, 0.6911], ["O", 0.612, 0.4396, 0.8301], ["N", 0.3648, 0.3924, 0.9042], ["O", 0.3033, 0.3195, 0.6734], ["Y", 0.0904, 0.9632, 0.936], ["N", 0.8274, 0.778, 0.6705], ["Zr", 0.3622, 0.8586, 0.6477], ["N", 0.3364, 0.6803, 0.6305], ["N", 0.3001, 0.1543, 0.9583], ["Y", 0.0853, 0.2622, 0.8282], ["O", 0.8722, 0.2421, 0.842], ["N", 0.8322, 0.7288, 0.8461], ["N", 0.7779, 0.5945, 0.6245], ["O", 0.2521, 0.9239, 0.9152], ["Y", 0.452, 0.1078, 0.9366], ["O", 0.1316, 0.356, 0.7797], ["Zr", 0.3569, 0.9307, 0.8772], ["Zr", 0.6638, 0.5923, 0.6574], ["O", 0.7405, 0.2658, 0.72], ["O", 0.2768, 0.851, 0.7598], ["Y", 0.8682, 0.9038, 0.8173], ["O", 0.6182, 0.8046, 0.9226], ["Y", 0.0997, 0.1334, 0.7641], ["Zr", 0.0143, 0.295, 0.939], ["O", 0.3352, 0.1924, 0.6235], ["Zr", 0.8011, 0.4194, 0.9309], ["O", 0.9285, 0.1142, 0.7968], ["N", 0.3193, 0.6286, 0.7951], ["Y", 0.9702, 0.4094, 0.8751], ["O", 0.8761, 0.6835, 0.7311], ["O", 0.6565, 0.7593, 0.7339], ["O", 0.599, 0.0168, 0.7445], ["O", 0.5646, 0.1085, 0.7951], ["O", 0.6823, 0.9459, 0.6886], ["O", 0.1106, 0.9681, 0.7369], ["O", 0.9798, 0.5906, 0.907], ["O", 0.3921, 0.1316, 0.8677], ["Zr", 0.3231, 0.4923, 0.6489], ["Zr", 0.9761, 0.8558, 0.7031], ["Y", 0.4393, 0.3038, 0.7042], ["O", 0.1442, 0.8583, 0.8632], ["O", 0.4938, 0.5203, 0.6262], ["O", 0.8153, 0.2891, 0.779], ["Zr", 0.6139, 0.2138, 0.7574], ["N", 0.0144, 0.5279, 0.7377], ["Y", 0.6982, 0.6816, 0.9328], ["O", 0.5351, 0.0372, 0.9016], ["O", 0.3195, 0.7297, 0.893], ["O", 0.819, 0.7084, 0.7882], ["O", 0.8461, 0.1586, 0.626], ["O", 0.5018, 0.5118, 0.9618], ["Y", 0.9704, 0.3606, 0.649], ["Zr", 0.8145, 0.5746, 0.8225], ["O", 0.0345, 0.062, 0.8459], ["O", 0.5146, 0.9986, 0.6256], ["Zr", 0.9527, 0.7266, 0.8776], ["Y", 0.8615, 0.0036, 0.6556], ["O", 0.0558, 0.0529, 0.6807], ["Y", 0.2175, 0.0551, 0.835], ["O", 0.9814, 0.4781, 0.9585], ["Zr", 0.21, 0.0621, 0.6506], ["O", 0.5105, 0.9804, 0.9608], ["N", 0.8315, 0.8221, 0.9726], ["O", 0.346, 0.6317, 0.7276], ["N", 0.1766, 0.4816, 0.8516], ["Y", 0.6751, 0.0099, 0.9293], ["O", 0.3552, 0.1001, 0.6817], ["Zr", 0.3213, 0.5435, 0.8843], ["O", 0.6649, 0.9232, 0.8098], ["Zr", 0.207, 0.6526, 0.8253], ["O", 0.3493, 0.8592, 0.833], ["N", 0.0253, 0.6071, 0.8011], ["O", 0.1561, 0.3592, 0.6253], ["Zr", 0.7734, 0.1003, 0.7169], ["N", 0.1948, 0.874, 0.6298], ["O", 0.6811, 0.4295, 0.7494], ["Y", 0.9859, 0.6882, 0.6478], ["O", 0.6522, 0.4601, 0.6895], ["O", 0.4795, 0.5605, 0.861], ["O", 0.9472, 0.1215, 0.7337], ["O", 0.1363, 0.4588, 0.9116], ["O", 0.0823, 0.1678, 0.9295], ["Zr", 0.6874, 0.6218, 0.7557], ["O", 0.6917, 0.4848, 0.9063], ["Y", 0.5174, 0.3806, 0.8746], ["Zr", 0.7582, 0.1312, 0.809], ["O", 0.0836, 0.9641, 0.7954], ["O", 0.4369, 0.168, 0.7386], ["O", 0.8456, 0.1456, 0.9623], ["O", 0.0198, 0.009, 0.626], ["O", 0.9097, 0.8067, 0.9121], ["Y", 0.168, 0.6842, 0.9294], ["N", 0.4948, 0.5157, 0.7723], ["O", 0.1637, 0.4613, 0.6779], ["O", 0.8435, 0.2753, 0.9129], ["O", 0.122, 0.8051, 0.9623], ["N", 0.6479, 0.3065, 0.9573], ["Y", 0.3107, 0.9614, 0.719], ["O", 0.941, 0.5111, 0.6793], ["O", 0.2883, 0.2763, 0.8221], ["N", 0.1141, 0.8061, 0.6893], ["O", 0.9131, 0.543, 0.8549], ["O", 0.9991, 0.527, 0.6224], ["Y", 0.4571, 0.8772, 0.7858], ["Zr", 0.8279, 0.4804, 0.715], ["Y", 0.4476, 0.4947, 0.8179], ["O", 0.1852, 0.3887, 0.9658], ["Y", 0.0575, 0.7858, 0.7683], ["O", 0.2616, 0.3118, 0.7349], ["Zr", 0.0093, 0.4513, 0.775], ["Y", 0.1634, 0.6271, 0.7026], ["Zr", 0.5272, 0.7614, 0.705], ["Zr", 0.3225, 0.343, 0.9435], ["Y", 0.1163, 0.2594, 0.6994]]}, "definitions": "The barrier for holes is the channel's valence edge less the insulator's, and that for electrons is the insulator's conduction edge less the channel's. By our own rule, the glass's valence edge passes over one filled level for every 20 anions, which in oxides usually puts it 0.2 to 0.7 eV under the highest, and with nitrogen can put it further. Its conduction edge passes over up to as many empty levels that are spread over fewer than ten atoms.", "run_times": ["r²SCAN and HSE06 on the channel's crystal (4 atoms): 11 s on 16 vCPUs (Intel Xeon).", "melt, quench and vibrations of the glass with PET-MAD, 6 runs (99 atoms): 1,512 to 1,624 s each on 4 vCPUs (AMD EPYC).", "r²SCAN relaxation of the glass in the DFT code, 6 runs (99 atoms): 198 to 818 s each on 16 vCPUs (AMD EPYC, Intel Xeon).", "levels of the glass in the DFT code, once with HSE06 and twice with dielectric-dependent PBE0, 6 runs (99 atoms): 198 to 499 s each on 16 vCPUs (AMD EPYC, Intel Xeon).", "melt and quench of the insulator on the channel with PET-MAD, 10 runs (285 atoms): 1,061 to 1,895 s each on 16 vCPUs (AMD EPYC).", "r²SCAN relaxation of the stack in the DFT code, 10 runs (375 atoms): 337 to 793 s each on 16 vCPUs (AMD EPYC, Intel Xeon)."]}